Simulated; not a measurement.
{"material": "amorphous Hf₁O₁.₂₂N₀.₅₂ on monolayer MoS₂", "family": "amorphous insulators on monolayer channels", "design": {"channel": "MoS2", "host": "Hf", "guest": null, "share": 0.3, "nitrogen": 0.3}, "what": "band alignment of amorphous Hf₁O₁.₂₂N₀.₅₂ and monolayer MoS₂, as the mean of 16 stacks", "method": "A stack is periodic, with one perfect trigonal prismatic sheet of 12 formula units between the two faces of a film of the insulator. The film was melted and quenched alone by the learned potential PET-MAD, with every mass set to 25 u, and four hydrogens on each face, which extra anions balance (two H₂O in an oxide). Restraints kept it within 21 Å, the anions apart, and each hydrogen on an anion near its face. That potential, with D3's dispersion, laid the sheet on the film and set the stack's height. Then r²SCAN+rVV10 relaxed its atoms for up to about eight steps at Γ, and r²SCAN at one other k-point lined up the sheet and the film's middle by the potentials at their atoms. The insulator's edges are medians over 6 cells of the glass alone, which PET-MAD quenched and r²SCAN relaxed. They are from PBE0 with 1/ε∞ of exact exchange, in one snapshot of PET-MAD's zero-point and 300 K vibrations. The sheet is cut from the 2H crystal, as r²SCAN+rVV10 relaxes that. Its edges are the free sheet's in HSE06, each moved as spin–orbit coupling moves r²SCAN's. The code is our DFT code, but for the crystal, the spin–orbit shifts and the glass's ε∞, which are VASP's. The optical permittivity is from r²SCAN in VASP.", "check_against_measurements": {"summary": "This method failed its check, against 20 barriers for holes by photoemission on MoS₂ and WS₂ of one or more layers. A change of insulator was 1.31 eV off (root mean square), where 0.5 was allowed and predicting no change gives 1.28. The values were 1.0 eV off, and the worst, one each of TiO₂ and ZnO, 2.5 eV. Three changes of channel on silica were 0.95 eV off, against 0.57. Six conduction edges by internal photoemission were from 0.4 eV too low to 1.4 eV too high. These figures are from before hydrogen was tethered to the anions in the melt. The channel's gap, which the barrier for electrons subtracts, is unchecked, as are the density, the permittivity and the bonds.", "properties": {}}, "caveats": ["The barriers rest on the dipoles of the film's faces, which the potential and the assumed amount of hydrogen set, and the standard errors leave that out. The potential feels no long-range field, and nothing keeps a film unpolarised. So a stack's barriers are for the film's middle, between faces whose own can differ by 2 eV. An insulator that is grown on a sheet may meet it quite differently, and its screening of the sheet's gap isn't included.", "A stack has a gap if r²SCAN gives it over 0.3 eV at its one k-point. The others are averaged in, and the mean is unsound if they are the majority.", "By our own rule, a cell is partly crystallised if its cations' strongest Bragg peak is over half a perfect crystal's. Glassy ones have 0.15 to 0.4 of it, and some lie between.", "The hybrid's gaps of these glasses can miss those of real films by about 2 eV either way. Silica's is 9.9 eV against a measured 8.9 (Afanas'ev and Stesmans, 2000).", "The quick quench leaves defects in some films, such as molecules of water, or silicon with under four anions."], "against_photoemission": "This very pair wasn't compared. In the check's HfO₂ on multilayer MoS₂, the barrier for holes is 0.19 eV above the median of 2 series of measurements (whose values span 0.2 eV). Nitrogen moves the valence edge, and this design may miss by another amount.", "percent_of_stacks_with_a_gap": 100.0, "channel_gap_ev": 2.088, "values": {"electron_barrier_ev": 1.967, "hole_barrier_ev": 0.253, "insulator_gap_ev": 4.308, "density_g_cm3": 9.632, "optical_permittivity": 5.165}, "standard_errors_of_sampling": {"electron_barrier_ev": 0.077, "hole_barrier_ev": 0.093, "insulator_gap_ev": 0.069, "density_g_cm3": 0.112, "optical_permittivity": 0.087}, "standard_deviation_between_stacks_ev": 0.28, "with_the_glass_edges_from": {"r2scan": {"electron_barrier_ev": 1.552, "hole_barrier_ev": -0.298}, "hse06": {"electron_barrier_ev": 1.887, "hole_barrier_ev": 0.2}, "dielectric_dependent_pbe0_at_rest": {"electron_barrier_ev": 2.079, "hole_barrier_ev": 0.3}}, "partly_crystallised_but_counted_with_the_rest": {"stacks": "0 of 16", "cells_of_the_glass": "0 of 6"}, "estimate_for_four_sheets": {"how": "No such stack was calculated. Four free sheets' edges are placed by the potentials at their outermost sheet's atoms, in the monolayer's line-up. They are from a 6×6 k-mesh, which can widen the gap by about 0.1 eV.", "electron_barrier_ev": 1.975, "hole_barrier_ev": 0.793, "channel_gap_ev": 1.541}, "definitions": "The barrier for holes is the channel's valence edge less the insulator's, and that for electrons is the insulator's conduction edge less the channel's. By our own rule, the glass's valence edge passes over one filled level for every 20 anions, which in oxides usually puts it 0.2 to 0.7 eV under the highest, and with nitrogen can put it further. Its conduction edge passes over up to as many empty levels that are spread over fewer than ten atoms.", "run_times": ["r²SCAN and HSE06 on the channel in our DFT code, 2 runs (3 to 12 atoms): 8 to 30 s each on 16 vCPUs (AMD EPYC, Intel Xeon).", "melt, quench and vibrations of the glass with PET-MAD, 6 runs (104 atoms): 945 to 2,884 s each on 4 vCPUs (AMD EPYC, Intel Xeon).", "r²SCAN relaxation of the glass in our DFT code, 6 runs (104 atoms): 218 to 362 s each on 16 vCPUs (AMD EPYC, Intel Xeon).", "levels of the glass in our DFT code, once with HSE06 and twice with dielectric-dependent PBE0, 6 runs (104 atoms): 527 to 971 s each on 16 vCPUs (AMD EPYC, Intel Xeon).", "melt and quench of the film with PET-MAD, 16 runs (124 atoms): 1,357 to 2,282 s each on 4 vCPUs (AMD EPYC).", "relaxation of the sheet on the film with PET-MAD and D3, 16 runs (160 atoms): 443 to 785 s each on 4 vCPUs (AMD EPYC).", "r²SCAN+rVV10 relaxation of the stack in our DFT code, 16 runs (160 atoms): 95 to 432 s each on 16 vCPUs (AMD EPYC, Intel Xeon)."]}